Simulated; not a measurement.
{"material": "amorphous Ge₁₈S₈₂", "nominal_atomic_percent": {"Ge": 18.0, "S": 82.0}, "how_its_cells_were_made": "A learned potential (a NEP) cooled 6 melts of about 100 atoms (starting temperature 1200 K) at 0.7 K/ps, under 0.3 GPa, and another, PET-MAD, annealed them. VASP, in r²SCAN+rVV10 without spin, then relaxed each glass's atoms and volume at 0 K. The melts were cooled under a load, which was chosen to bring six trial glasses near their measured densities. So fast a quench leaves more disorder than a real glass has, and the composition may really crystallise or unmix.", "cell": "Number 6 of 6. One cell's values scatter about the glass's.", "atoms_in_the_cell": {"Ge": 18, "S": 82}, "structure": {"method": "A learned potential's quench, last relaxed in r²SCAN+rVV10 by our DFT code.", "cubic_cell_side_angstrom": 14.003, "positions_angstrom": {"Ge": [[13.15, 10.66, 9.44], [6.07, 9.1, 10.26], [9.34, 2.92, 12.33], [5.1, 6.38, 9.96], [2.07, 0.79, 13.24], [0.37, 10.9, 12.83], [7.84, 0.4, 12.35], [2.58, 9.79, 4.57], [5.76, 10.22, 3.22], [0.28, 11.56, 6.09], [10.04, 9.97, 10.35], [6.99, 7.14, 3.11], [4.17, 0.15, 11.36], [5.15, 3.99, 7.49], [12.45, 4.51, 13.67], [6.29, 4.27, 2.86], [7.79, 2.65, 5.87], [4.25, 0.86, 8.01]], "S": [[1.38, 5.47, 12.23], [3.62, 10.65, 2.81], [6.83, 12.21, 3.16], [0.98, 10.93, 10.68], [7.95, 8.31, 4.78], [7.7, 11.52, 8.63], [2.31, 12.55, 6.27], [10.35, 12.92, 0.11], [1.71, 5.01, 3.54], [5.36, 5.9, 4.04], [7.08, 7.29, 9.44], [2.5, 13.84, 2.43], [11.8, 12.45, 9.27], [9.08, 10.03, 8.31], [0.48, 10.41, 4.18], [2.85, 7.66, 5.23], [12.87, 1.96, 4.44], [10.03, 2.74, 5.72], [0.09, 0.32, 12.28], [2.2, 9.83, 13.63], [6.05, 5.69, 13.08], [4.08, 8.2, 10.75], [7.47, 0.65, 6.92], [13.11, 4.78, 1.78], [12.7, 13.07, 5.94], [13.71, 8.05, 0.36], [4.79, 3.62, 1.32], [11.03, 2.8, 13.78], [6.28, 13.62, 10.94], [8.95, 8.96, 12.02], [10.34, 5.58, 3.95], [6.16, 9.26, 5.23], [11.31, 3.08, 8.8], [2.65, 1.98, 6.9], [13.63, 12.87, 13.65], [3.35, 12.96, 13.05], [8.96, 4.88, 11.33], [10.12, 0.68, 2.94], [4.54, 5.48, 0.44], [13.96, 0.3, 4.71], [11.92, 8.37, 3.35], [11.95, 8.88, 10.07], [13.49, 6.27, 8.14], [7.92, 5.5, 1.91], [4.39, 0.43, 3.01], [3.24, 13.49, 9.44], [7.17, 9.97, 12.01], [3.31, 10.76, 6.47], [1.72, 1.41, 1.36], [13.37, 3.0, 8.74], [1.14, 5.35, 1.62], [1.03, 7.07, 9.25], [11.83, 1.8, 2.65], [13.87, 9.91, 7.48], [5.4, 4.69, 11.39], [5.41, 2.43, 9.07], [3.97, 5.72, 8.18], [6.4, 8.74, 1.67], [10.63, 12.05, 10.93], [10.44, 7.27, 2.52], [7.04, 2.38, 3.77], [10.87, 5.62, 11.11], [7.21, 4.55, 6.87], [9.49, 1.12, 11.03], [11.51, 8.12, 5.37], [0.5, 7.03, 11.24], [10.58, 1.72, 7.43], [0.06, 3.87, 12.25], [5.83, 10.66, 8.67], [3.96, 3.14, 5.8], [5.62, 13.95, 6.43], [8.37, 12.58, 13.56], [7.49, 2.3, 13.46], [0.03, 4.43, 7.4], [12.67, 9.74, 13.74], [5.79, 13.4, 1.86], [3.35, 2.14, 11.98], [1.14, 6.6, 4.77], [11.39, 6.36, 12.97], [10.5, 12.82, 2.14], [11.85, 6.06, 5.18], [1.33, 8.91, 1.25]]}}, "density": {"method": "The volume that VASP's r²SCAN+rVV10 gave after the learned potential's quench.", "known_error": "It was about 4% under the measured density in 32 chalcogenide glasses and films.", "g_per_cm3": 2.38}, "thermal_conductivity": {"method": "Calculated by the harmonic theory of Allen and Feldman, in r²SCAN+rVV10 without spin, by our plane-wave PAW DFT code. That relaxed the cell's atoms again at its volume, to 0.003 eV/Å, and found its force constants by perturbation theory, at 300 eV and Γ. They were interpolated to 4×4×4 wavevectors, with the long-ranged forces of the Born charges. A mode's diffusivity sums its couplings to the others by the heat flux, and we gave that sum's delta function a Gaussian's standard deviation of 0.64 meV, which is four spacings of the lower half of the modes. The modes have Bose–Einstein statistics, and the structure is frozen at every temperature. Anharmonicity, the long free paths of sound waves, any electrons' heat and a film's interfaces are left out.", "known_error": "It usually reads low, and it failed its check on changes. For about 35 chalcogenide glasses and films at room temperature, it gave a median of about 0.75 of the measured value, and 0.6 to 1.15 for eight in ten. Most bulk selenides read about 0.7, as did Ge₂Sb₂Te₅, the best-measured film, while one laboratory's films and two Te-rich glasses mostly read high. It followed the changes among bulk Ge–Ga–Se glasses, but among like tellurides it did worse than assuming none. Other temperatures are unchecked, and many such glasses soften or crystallise below 600 K.", "cautions": ["Some of these results are doubtful; see the notes after them."], "at_300_k_w_per_m_k": 0.155, "along_x_y_and_z_at_300_k_w_per_m_k": [0.155, 0.145, 0.166], "by_temperature_w_per_m_k": {"100 K": 0.131, "150 K": 0.143, "200 K": 0.149, "250 K": 0.153, "300 K": 0.155, "400 K": 0.157, "500 K": 0.159, "600 K": 0.159}, "notes_on_the_results": {"cautions": ["In this cell, some interpolated modes away from Γ are imaginary, and are left out.", "It had an imaginary mode of 7.3 cm⁻¹ at Γ, and was pushed along that and relaxed again.", "It had an imaginary mode of 2.8 cm⁻¹ at Γ, and was pushed along that and relaxed again."]}}, "dielectric_response": {"method": "Perturbation theory in r²SCAN+rVV10 by our DFT code, on one shifted k-point, with the ions' part from the harmonic modes at Γ. One soft mode can dominate that part in a cell.", "known_error": "These weren't checked against measurements, and defect levels in a quenched cell's gap can inflate them. In 99 chalcogenide cells the electronic constant was a median 6% above that of a method in VASP, and the static one 9%.", "electronic_dielectric_constant": 4.47, "static_dielectric_constant": 5.48, "mean_born_charges_e": {"Ge": 2.42, "S": -0.53}}, "run_times": ["r²SCAN+rVV10 relaxation, perturbation theory with a field and Allen–Feldman sums in our DFT code (100 atoms): 1,662 s on 16 vCPUs (AMD EPYC)."]}